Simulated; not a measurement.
{"formula": "CaMg3", "space_group": "Cmcm", "property": "orbital make-up of the electronic states", "method": {"name": "r²SCAN, with Löwdin's projections of the states", "program": "our DFT code", "known_error": "In our tests on 61 crystals, our DFT code and VASP agreed within 0.05 eV on a centre and 1 point on a share nine times in ten, but another choice of orbitals often changes a share by 10 to 60% of itself, and typically moves a centre by 0.1 eV, or by 0.3 for an early metal's d and 0.7 for a metal's p."}, "notes": ["Our DFT code projects the states on free atoms' orbitals, made orthogonal by Löwdin's method, and our own script averages over energy, so counts and shares are approximate.", "Densities of states are of both spins, and are converged to about 5%, except beside narrow peaks and in dips. Those at the Fermi level are averaged over about 0.1 eV, so beside a steep edge they take in its tail.", "The empty d shell of Ca is projected on for the shares, and not for the counts.", "The d shell of Ca is wide enough to take in part of the neighbours' states, so its weight at the Fermi level can be too high.", "The remaining notes are on the crystal's structure and ground state.", "The crystal's structure is within 0.1 Å of space group P6_3/mmc."], "caution": "Some of these results are doubtful; see the notes after them.", "structure": {"cell": {"a": 6.82, "b": 11.881, "c": 5.302}, "sites": [["Ca", "4c", 0, 0.1677, 0.25], ["Mg", "4c", 0, 0.6579, 0.25], ["Mg", "8g", 0.238, 0.4214, 0.25]], "relaxed_in": "r²SCAN", "starting_structure": "a calculated one from the Alexandria database"}, "values": {"states_at_the_fermi_level_per_eV_per_atom": 0.52, "mean_states_per_eV_per_atom_in_ranges_from_the_fermi_level": {"−1.5 to 0 eV": 0.5, "−0.3 to 0 eV": 0.56, "0 to 0.3 eV": 0.51, "0 to 1.5 eV": 0.56}, "shares_at_the_fermi_level_percent": {"Ca 3d": 39, "the rest": 61}, "states_at_the_fermi_level_per_eV_per_atom_of_its_element": {"Ca 3d": 0.81}}, "ground_state": {"method": "r²SCAN", "program": "our DFT code", "energy_above_hull_meV_per_atom": 53, "magnetic_order": "none"}, "notes_on_the_results": {"notes": ["This analysis names no shell of its elements.", "Within 1.5 eV of the Fermi level the density of states, per eV and atom and averaged over about 0.1 eV, is highest (0.70) at +0.40 eV. Within 1.5 eV of the Fermi level it is lowest (0.38) at −1.35 eV.", "The rest of the states lies in shells that aren't named, such as most elements' outer s, or in no orbital, as between the atoms. At the Fermi level it is so large that the named shells are a poor description. Most metals' empty p shells aren't projected on, so their neighbours' counts and shares take in part of that weight.", "The remaining notes are on the crystal's structure and ground state.", "Another structure of this formula, one from the Materials Project in space group Fm-3m, lies 8 meV per atom below the crystal."]}, "run_times": {"this_property": ["Our DFT code, r²SCAN single point with density of states (8 atoms, 252 k-points, 1,573-point k-mesh for the density of states): 29 s on 16 vCPUs (Intel Xeon)."]}}